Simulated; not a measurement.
{"formula": "Na3Ca2TaO6", "space_group": "Fddd", "property": "Bader charges", "method": {"name": "r²SCAN, with Bader's analysis of the density", "program": "our DFT code", "known_error": "In our tests on over 100 crystals, our DFT code's and VASP's mean charges of an element differed by 0.01 e in the median, and by about 0.3 e at most, in perchlorates, where our DFT code's match a calculation with all the electrons."}, "notes": ["A Bader charge is not an oxidation state: in a salt it's usually smaller, and in an alloy it also counts how the atoms share the space.", "Our own script averages the atoms' charges, and gives any maximum of the density on a bond between two like atoms of a non-metal or metalloid to those atoms.", "The values leave out spin–orbit coupling.", "The remaining notes are on the crystal's structure and ground state.", "In a wide-gap oxide of Ti, V, Nb, Ta, Mo or W, the gap in r²SCAN is typically 0 to 15% below the measured edge of absorption, by our tests."], "values": {"mean_charges_e": {"Na": 0.86, "Ca": 1.54, "Ta": 2.94, "O": -1.44}, "mean_basin_volumes_Å3": {"Na": 8.3, "Ca": 11.4, "Ta": 9.2, "O": 15.9}}, "structure": {"origin_choice": 2, "cell": {"a": 6.573, "b": 9.459, "c": 19.596}, "sites": [["Na", "8a", 0.125, 0.125, 0.125], ["Na", "16g", 0.125, 0.125, 0.2885], ["Ca", "16g", 0.125, 0.125, 0.4556], ["Ta", "8b", 0.125, 0.125, 0.625], ["O", "16f", 0.125, 0.4125, 0.125], ["O", "32h", 0.0907, 0.3712, 0.8014]], "relaxed_in": "r²SCAN", "starting_structure": "a measured one from the Crystallography Open Database"}, "ground_state": {"method": "r²SCAN", "program": "our DFT code", "energy_above_hull_meV_per_atom": 0, "magnetic_order": "none"}, "run_times": {"this_property": ["Our DFT code, r²SCAN single point with Bader charges (24 atoms, 135 k-points): 11 s on 16 vCPUs (AMD EPYC)."]}}